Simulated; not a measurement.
{"material": "amorphous Zr₆₉Nb₁₉La₁₂ oxide", "family": "amorphous high-κ oxides", "design": {"base": "Zr", "second": "La", "second_percent": 12, "third": "Nb", "third_percent": 19, "fourth": null, "fourth_percent": 0, "nitrogen": 0}, "nominal_atomic_percent": {"La": 3.95, "Nb": 6.26, "O": 67.05, "Zr": 22.73}, "method": "One cell of this glass, which learned potentials quenched from the melt and DFT then relaxed. One cell's values scatter about the glass's. Springs kept the hot anions from pairing. So fast a quench leaves more disorder than a real glass has, and the composition may really crystallise or unmix. VASP then calculated the cells in r²SCAN+rVV10 at one k-point, without spin. A cell counts as relaxed if no force is over 0.15 eV/Å. A learned potential proposes how the ions follow a strain or a field, and directions in which it slides are pinned. That can leave one cell's modulus a fifth too high. The moduli are Voigt's averages, an upper bound. Neighbours are counted within 1.32 times the cation's usual distance to its three nearest anions, and their means are over the cations. The mean bond length averages each kind of bond's median. The formation energy is from the elements' crystals and molecules, whose runs had their own cutoff and k-meshes, with no correction. The electrons' responses are plain r²SCAN's. The spectrum is of independent electrons on a finer mesh, with the empty bands raised by HSE06's shift. Tauc's line is fitted where α is 30,000 to 200,000 per cm, and no gap is given where it ends well below the cells' lowest transitions. The index is at 633 nm, from ε∞ in a finite field, with that spectrum's dispersion.", "check_against_measurements": {"summary": "Against measurements on dense films and bulk glasses of oxides and oxynitrides, this method's mean error, and its root-mean-square error in a change, were: density 1% low and 5% (45 cases); Young's modulus 18% low and 21% (29 cases); index 1% high and 3% (34 cases); dielectric constant κ 3% low and 37% (76 cases); Tauc gap 13% low and 23% (31 cases, and 1 with no value). Over amorphous materials of all sorts, they were 1% high and 2% for 50 bond lengths, and 1% high and 13% for 53 coordination numbers. No formation energy or thermal conductivity was compared.", "properties": {"density": {"bar": "met", "least_change_taken_as_resolved": "12%"}, "Young's modulus": {"bar": "missed, with an error in a change of 21% (23% among films), against a bar of 11% and 64% for predicting no change", "least_change_taken_as_resolved": "26%"}, "refractive index": {"bar": "missed, with an error in a change of 4.1% among films, against a bar of 3.5% and 19% for predicting no change", "least_change_taken_as_resolved": "7%"}, "dielectric constant κ": {"bar": "missed, with an error in a change of 37% (45% among films), against a bar of 15% and 90% for predicting no change", "least_change_taken_as_resolved": "57%"}, "Tauc gap": {"bar": "missed, with an error in a change of 23%, against a bar of 9% and 39% for predicting no change", "least_change_taken_as_resolved": "26%"}, "mean bond length": {"bar": "missed, with an error in a change of 2.7% among films, against a bar of 2% and 22% for predicting no change", "least_change_taken_as_resolved": "4%"}, "mean coordination number": {"bar": "missed, with an error in a change of 13% (15% among films), against a bar of 10% and 69% for predicting no change", "least_change_taken_as_resolved": "17%"}}}, "known_limit": "In the comparison with measurements, five of nine films with much La or Zr had a calculated κ of 1.6 to 1.8 times the measured one, though two of LaLuO₃ had a third too little. So a rise in κ that comes from adding either may not be real.", "atoms_in_the_cell": {"La": 4, "Nb": 6, "O": 65, "Zr": 22}, "density_g_per_cm3": 5.524, "youngs_modulus_gpa": 120.452, "mean_coordination": 6.438, "mean_bond_length_angstrom": 2.157, "formation_energy_ev_per_atom": -3.55, "static_dielectric_constant": 25.051, "refractive_index": 2.194, "tauc_gap_ev": 4.545, "bulk_modulus_gpa": 115.31, "shear_modulus_gpa": 45.423, "electronic_dielectric_constant": 4.634, "hse06_gap_between_levels_at_gamma_ev": 4.613, "failures": [], "structure_from_the_learned_potential": {"cubic_cell_side_angstrom": 10.79, "positions_angstrom": {"La": [[6.72, 9.338, 8.108], [4.194, 6.701, 2.464], [10.374, 1.078, 2.346], [6.444, 3.192, 2.529]], "Nb": [[3.137, 1.856, 3.347], [8.028, 1.285, 5.12], [2.041, 1.227, 10.136], [10.374, 9.552, 8.767], [3.367, 8.405, 10.268], [0.712, 10.72, 5.748]], "O": [[2.051, 5.191, 4.184], [8.723, 2.533, 3.773], [3.258, 8.058, 8.378], [2.412, 10.104, 6.288], [4.154, 3.501, 3.613], [7.533, 10.341, 5.927], [0.21, 8.802, 4.48], [8.329, 8.004, 7.057], [9.14, 7.772, 1.83], [4.531, 1.706, 2.052], [2.309, 4.4, 6.979], [1.07, 10.421, 9.448], [8.973, 0.007, 8.782], [2.85, 5.114, 9.368], [7.24, 4.885, 4.019], [0.495, 9.555, 1.759], [3.774, 10.714, 3.615], [5.504, 7.399, 7.04], [7.814, 9.641, 3.359], [1.98, 0.857, 1.151], [1.537, 2.827, 2.77], [6.527, 2.158, 0.382], [8.04, 4.954, 1.058], [4.601, 7.095, 10.664], [10.293, 9.595, 6.753], [7.977, 2.641, 6.336], [7.069, 8.045, 10.192], [0.025, 4.9, 8.561], [5.773, 4.665, 9.391], [1.189, 6.995, 2.588], [10.294, 6.13, 5.907], [8.397, 5.78, 9.453], [3.204, 8.728, 1.472], [9.719, 8.657, 10.258], [5.805, 9.986, 1.69], [10.008, 5.161, 3.435], [9.427, 2.579, 0.686], [1.396, 0.517, 3.942], [3.741, 2.242, 10.427], [10.622, 3.442, 6.032], [5.406, 8.437, 4.63], [2.299, 6.923, 6.374], [6.673, 10.655, 10.102], [6.329, 1.302, 4.261], [5.394, 4.908, 1.213], [3.753, 10.344, 10.013], [9.681, 0.29, 4.682], [6.624, 7.176, 1.854], [5.562, 1.931, 7.758], [8.016, 7.227, 4.555], [10.783, 5.483, 0.713], [0.142, 7.631, 8.216], [3.283, 2.12, 5.387], [8.327, 3.049, 9.076], [0.457, 1.244, 6.93], [5.419, 4.45, 6.428], [8.745, 0.04, 0.997], [2.821, 4.993, 1.328], [7.916, 5.173, 6.72], [1.696, 7.493, 10.322], [4.614, 6.03, 4.674], [0.758, 2.547, 9.821], [2.585, 1.724, 8.187], [4.856, 10.054, 6.875], [2.816, 8.117, 4.278]], "Zr": [[9.173, 4.304, 5.159], [8.262, 6.187, 2.728], [9.569, 4.296, 10.368], [2.094, 9.496, 3.005], [8.902, 8.976, 5.119], [1.032, 6.89, 4.758], [4.035, 4.257, 10.609], [5.118, 0.674, 0.353], [6.654, 3.606, 7.846], [1.826, 6.38, 8.292], [1.133, 4.811, 2.34], [6.666, 6.114, 10.692], [8.19, 1.345, 10.288], [5.868, 10.102, 3.731], [0.175, 7.757, 0.954], [3.621, 4.395, 5.397], [3.864, 8.359, 6.155], [9.335, 6.412, 7.732], [3.946, 1.034, 6.957], [0.949, 3.165, 7.673], [7.645, 9.105, 1.061], [6.385, 6.312, 5.615]]}}, "structure_relaxed_by_dft": {"cubic_cell_side_angstrom": 10.774, "positions_angstrom": {"La": [[6.695, 9.344, 8.095], [4.194, 6.689, 2.455], [10.354, 1.068, 2.347], [6.445, 3.193, 2.53]], "Nb": [[3.124, 1.844, 3.323], [8.023, 1.302, 5.111], [2.044, 1.215, 10.132], [10.353, 9.536, 8.749], [3.372, 8.385, 10.23], [0.715, 10.696, 5.732]], "O": [[2.042, 5.177, 4.172], [8.71, 2.547, 3.763], [3.249, 8.045, 8.344], [2.395, 10.07, 6.3], [4.135, 3.492, 3.611], [7.513, 10.34, 5.904], [0.212, 8.801, 4.481], [8.321, 8.016, 7.068], [9.128, 7.79, 1.833], [4.527, 1.706, 2.049], [2.294, 4.366, 6.971], [1.066, 10.388, 9.473], [8.955, 0.011, 8.764], [2.836, 5.087, 9.353], [7.228, 4.899, 4.007], [0.493, 9.551, 1.754], [3.782, 10.689, 3.617], [5.502, 7.39, 7.044], [7.803, 9.632, 3.36], [2.044, 0.838, 1.183], [1.514, 2.822, 2.756], [6.514, 2.153, 0.376], [8.032, 4.952, 1.06], [4.594, 7.059, 10.621], [10.275, 9.578, 6.745], [7.96, 2.652, 6.334], [7.053, 8.028, 10.161], [0.018, 4.901, 8.562], [5.754, 4.651, 9.385], [1.201, 7.005, 2.58], [10.276, 6.128, 5.913], [8.358, 5.755, 9.429], [3.202, 8.721, 1.437], [9.687, 8.624, 10.228], [5.8, 9.987, 1.717], [10.011, 5.193, 3.441], [9.406, 2.583, 0.701], [1.413, 0.512, 3.937], [3.738, 2.229, 10.408], [10.606, 3.45, 6.026], [5.427, 8.37, 4.62], [2.298, 6.877, 6.356], [6.682, 10.613, 10.117], [6.323, 1.311, 4.255], [5.392, 4.904, 1.222], [3.779, 10.32, 9.96], [9.671, 0.296, 4.671], [6.616, 7.178, 1.846], [5.544, 1.934, 7.761], [8.028, 7.217, 4.553], [10.757, 5.494, 0.715], [0.141, 7.624, 8.199], [3.26, 2.105, 5.375], [8.323, 3.033, 9.062], [0.435, 1.237, 6.918], [5.41, 4.457, 6.418], [8.753, 0.033, 0.994], [2.815, 4.984, 1.32], [7.901, 5.181, 6.707], [1.697, 7.48, 10.289], [4.586, 6.028, 4.671], [0.757, 2.535, 9.835], [2.561, 1.696, 8.188], [4.87, 10.049, 6.773], [2.817, 8.107, 4.27]], "Zr": [[9.157, 4.32, 5.153], [8.256, 6.201, 2.715], [9.539, 4.293, 10.363], [2.103, 9.474, 2.982], [8.896, 8.969, 5.112], [1.029, 6.873, 4.744], [4.029, 4.243, 10.597], [5.108, 0.666, 0.365], [6.642, 3.616, 7.834], [1.806, 6.347, 8.278], [1.128, 4.804, 2.329], [6.646, 6.102, 10.67], [8.185, 1.341, 10.279], [5.863, 10.076, 3.771], [0.172, 7.75, 0.937], [3.606, 4.391, 5.393], [3.853, 8.326, 6.148], [9.312, 6.409, 7.734], [3.935, 1.03, 6.94], [0.934, 3.139, 7.673], [7.616, 9.101, 1.046], [6.37, 6.32, 5.591]]}}, "run_times": ["melt and quench on the learned potential PET-MAD-S 1.6 (with VASP's single points, to correct its pressure), 6 runs (97 to 100 atoms): 6,602 to 10,193 s each on 4 vCPUs (AMD EPYC).", "r²SCAN+rVV10 relaxation in VASP, 6 runs (97 to 100 atoms): 520 to 1,625 s each on 16 vCPUs (AMD EPYC, Intel Xeon).", "r²SCAN response to a field in VASP, 4 runs (97 to 100 atoms): 2,770 to 4,589 s each on 16 vCPUs (AMD EPYC).", "r²SCAN+rVV10 force constants in VASP, 4 runs (97 to 100 atoms): 830 to 1,659 s each on 16 vCPUs (AMD EPYC).", "r²SCAN+rVV10 elastic constants in VASP, 5 runs (97 to 100 atoms): 894 to 1,546 s each on 16 vCPUs (AMD EPYC, Intel Xeon).", "HSE06 levels in VASP, 4 runs (97 to 100 atoms): 388 to 1,054 s each on 16 vCPUs (AMD EPYC).", "r²SCAN optical spectrum in VASP, 4 runs (97 to 100 atoms): 786 to 2,616 s each on 16 vCPUs (AMD EPYC).", "r²SCAN+rVV10 elastic constants in VASP, with no result: 1,371 s on 16 vCPUs (AMD EPYC)."]}